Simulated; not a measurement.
{"formula": "Ni14ZnSn", "space_group": "P4/mmm", "property": "orbital make-up of the electronic states", "method": {"name": "r²SCAN, with Löwdin's projections of the states", "program": "our DFT code", "known_error": "In our tests on 61 crystals, our DFT code and VASP agreed within 0.05 eV on a centre and 1 point on a share nine times in ten, but another choice of orbitals often changes a share by 10 to 60% of itself, and typically moves a centre by 0.1 eV, or by 0.3 for an early metal's d and 0.7 for a metal's p."}, "notes": ["Our DFT code projects the states on free atoms' orbitals, made orthogonal by Löwdin's method, and our own script averages over energy, so counts and shares are approximate.", "A shell's centre is the mean energy of the middle 80% of its filled states, over all its element's atoms, and its marks are the means around their 10% and 90% points. Its count includes its share of the bonds, so a formally empty shell has one too.", "In our tests against measurement (in arXiv:1505.05245 and arXiv:2007.11150), r²SCAN put the d states of Zn and Cd 1.6 to 3.2 eV too high.", "Energies are from the Fermi level, and states are counted down to −12 eV, or −17 for Zn 3d, Sn 5s and Sn 5p. A shell may have gaps between its marks, so its centre is a mean and needn't be a level. Weight in a distant band can pull a mark far out, and the centre too.", "Densities of states are of both spins, and are converged to about 5%, except beside narrow peaks and in dips. Those at the Fermi level are averaged over about 0.1 eV, so beside a steep edge they take in its tail.", "The rest of the states lies in shells that aren't named, such as most elements' outer s, or in no orbital, as between the atoms. Most metals' empty p shells aren't projected on, so their neighbours' counts and shares take in part of that weight.", "These states are calculated without spin–orbit coupling, which would split Sn 5p.", "The remaining notes are on the crystal's structure and ground state.", "r²SCAN can give a metal moments that are too large, or that the real one lacks, and can choose the wrong order."], "values": {"filled_shells": {"Ni 3d": {"electrons_per_atom": 8.8, "centre_eV": -2.2, "lower_mark_eV": -4.1, "upper_mark_eV": -0.8}, "Zn 3d": {"electrons_per_atom": 10.0, "centre_eV": -7.33, "lower_mark_eV": -7.5, "upper_mark_eV": -6.6}, "Sn 5s": {"electrons_per_atom": 1.4, "centre_eV": -9.08, "lower_mark_eV": -10.7, "upper_mark_eV": -3.7}, "Sn 5p": {"electrons_per_atom": 3.2, "centre_eV": -4.82, "lower_mark_eV": -7.5, "upper_mark_eV": -1.9}}, "states_at_the_fermi_level_per_eV_per_atom": 1.06, "mean_states_per_eV_per_atom_in_ranges_from_the_fermi_level": {"−1.5 to 0 eV": 1.75, "−0.3 to 0 eV": 0.92, "0 to 0.3 eV": 1.2, "0 to 1.5 eV": 0.57}, "shares_at_the_fermi_level_percent": {"Ni 3d": 91, "Sn 5p": 1, "the rest": 8}, "states_at_the_fermi_level_per_eV_per_atom_of_its_element": {"Ni 3d": 1.1, "Zn 3d": 0.014, "Sn 5s": 0.051, "Sn 5p": 0.25}}, "structure": {"cell": {"a": 5.029, "c": 7.09}, "sites": [["Ni", "1a", 0, 0, 0], ["Ni", "1c", 0.5, 0.5, 0], ["Ni", "2e", 0, 0.5, 0.5], ["Ni", "2f", 0, 0.5, 0], ["Ni", "8r", 0.246, 0.246, 0.2375], ["Zn", "1b", 0, 0, 0.5], ["Sn", "1d", 0.5, 0.5, 0.5]], "relaxed_in": "r²SCAN", "starting_structure": "a calculated one from the Alexandria database"}, "ground_state": {"method": "r²SCAN", "program": "our DFT code", "energy_above_hull_meV_per_atom": 36, "magnetic_order": "ferromagnetic"}, "notes_on_the_results": {"notes": ["Within 1.5 eV of the Fermi level the density of states, per eV and atom and averaged over about 0.1 eV, is highest (2.84) at −1.15 eV. Within 1.5 eV of the Fermi level it is lowest (0.27) at +1.10 eV."]}, "run_times": {"this_property": ["Our DFT code, r²SCAN single point with density of states (16 atoms, 245 k-points, 1,690-point k-mesh for the density of states, spin-polarised): 82 s on 16 vCPUs (AMD EPYC)."]}}